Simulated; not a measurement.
{"formula": "AgMg2InSe4", "space_group": "I-42m", "property": "point defect", "of": {"defect": "In vacancy"}, "method": {"name": "HSE06 supercell at one k-point, with the atoms held where r²SCAN+rVV10 left them after a search in PBEsol, and corrected for its size", "program": "VASP 6.6.1, with our DFT code for the band gap and the permittivities, and pydefect 0.10.1 for the correction", "known_error": "This sort of defect wasn't checked systematically, but donors' levels deeper than 0.1 eV were 0.3 eV from measured ones on average, and anion vacancies' 0.5 eV; it binds localised holes less deeply than our study in r²SCAN, by up to 2 eV in the widest gaps."}, "notes": ["Charges from +3 to −3 were calculated, in a supercell of 48 atoms whose images lie 11.2 Å apart. There, at one mean-value k-point, away from Γ, VASP relaxed 44 defect structures with PBEsol, and then, with r²SCAN+rVV10, the best at each charge that the defect held. A relaxation stops, often at its first step in the second functional, once it is predicted to gain under 4 meV more in the first or 8 meV in the second, and that gain is counted. One that runs out of steps may have up to 50 meV left. The size correction (after Kumagai and Oba) uses a static permittivity of 8.0 to 8.3 by axis.", "The remaining notes are on the crystal's structure and ground state.", "r²SCAN+rVV10 puts Cu's and Ag's filled d levels too high, so such a compound's gap is typically 0.6 to 1.1 eV too narrow, and can close."], "caution": "Some of these results are doubtful; see the notes after them.", "structure": {"cell": {"a": 6.051, "c": 11.708}, "sites": [["Ag", "2a", 0, 0, 0], ["Mg", "4d", 0, 0.5, 0.25], ["In", "2b", 0, 0, 0.5], ["Se", "8i", 0.2457, 0.2457, 0.371]], "relaxed_in": "r²SCAN+rVV10", "starting_structure": "a calculated one from the Alexandria database"}, "values": {"host_band_gap_eV": 2.21, "stable_charges": [2, 1, 0, -1, -2, -3], "further_charges_may_be_stable": true, "transition_levels": [{"charges": "+2/+1", "above_valence_band_eV": 0.42, "below_conduction_band_eV": 1.79}, {"charges": "+1/0", "above_valence_band_eV": 0.79, "below_conduction_band_eV": 1.42}, {"charges": "0/-1", "above_valence_band_eV": 1.18, "below_conduction_band_eV": 1.04}, {"charges": "-1/-2", "above_valence_band_eV": null, "below_conduction_band_eV": null}, {"charges": "-2/-3", "above_valence_band_eV": null, "below_conduction_band_eV": null}]}, "ground_state": {"method": "r²SCAN+rVV10", "program": "our DFT code", "energy_above_hull_meV_per_atom": 17, "magnetic_order": "none"}, "notes_on_the_results": {"notes": ["VASP then ran HSE06 on eight of the defect's structures and on the perfect cell, with the atoms held. Those are the states that were stable in r²SCAN or might become so, and the hybrid hasn't tested any other charge. The valence-band top is the perfect cell's highest level, moved by r²SCAN's step from its k-point to the true top, and the gap of 2.2 eV is HSE06's by our DFT code.", "A hybrid can put a charge's structures and spins in another order than r²SCAN+rVV10 does, and tends to favour bonds between anions. So any other one that r²SCAN+rVV10 had relaxed was to be repeated too, if by r²SCAN+rVV10's differences of energy it would come within 0.2 eV of being stable in HSE06, or within 0.8 eV where it has more such bonds than r²SCAN+rVV10's choice. That added three runs, at a charge of +1 and −1. For the charge of −1, a state with one more such bond and no unpaired electron lies 0.44 eV below the first one that HSE06 ran, and takes its place. r²SCAN+rVV10 had put it 0.06 eV above its own choice.", "As the Fermi level rises through the gap, the defect's charge goes from +2 to +1, then 0, then −1, then −2, then −3. (+2/+1) lies 0.42 eV above the valence-band top and 1.79 eV below the conduction-band bottom. (+1/0) lies 0.79 eV above the valence-band top and 1.42 eV below the conduction-band bottom. (0/−1) lies 1.18 eV above the valence-band top and 1.04 eV below the conduction-band bottom.", "At a charge of −3, its 4 nearest Se (at first 2.59 Å away) move about 0.2 Å inwards. At a charge of −2, with one unpaired electron and 68% of the atoms' spin on two Se, its 4 nearest Se (at first 2.59 Å away) move about 0.2 Å inwards. At a charge of −1, its 4 nearest Se (at first 2.59 Å away) move by 0.2 to 0.7 Å inwards, and two Se have formed a bond of 2.43 Å. At a charge of 0, with one unpaired electron and 68% of the atoms' spin on two Se, its 4 nearest Se (at first 2.59 Å away) move by 0.1 to 0.7 Å inwards, and two Se have formed a bond of 2.43 Å. At a charge of +1, one Se atom nearby moves 3.3 Å, into the empty site, and then has 3 Se at 2.59 Å. At a charge of +2, with one unpaired electron and 86% of the atoms' spin on four Se, one Se atom nearby moves 2.8 Å, into the empty site, and then has 3 Se at 2.50 to 2.54 Å.", "At a charge of −1 at least one starting structure didn't settle, or rearranged the whole cell, and is left out. At a charge of −1 or above, the vacancy's holes can bond the anions around it in many ways. So further starting structures brought those anions together, or moved one towards the empty site. The most promising new structures, if any, were also relaxed in r²SCAN+rVV10, and count where it finds them clearly lower. A still lower one isn't ruled out. That near the conduction-band bottom, and at so high a charge, (−2/−3) may not lie in the gap at all, given the error of the correction for the cell's size.", "At a charge of +1 and +2 it has in effect become Se on In's site beside a vacancy of Se. No barrier to that change was calculated, so a plain vacancy may persist, with other levels. Only the nearest neighbours are listed, so longer bonds may be left out.", "The study in r²SCAN has these doubts, which the hybrid hasn't tested. With the Fermi level at the conduction-band bottom, Mg on In's site and a distant vacancy of Mg together cost 1.9 eV less, so there this vacancy may turn into such a pair.", "The charge −2 is stable by only 0.01 eV, which is within this method's error, so it may not be stable at all.", "Separate calculations, on this crystal or similar ones, suggest that, at a charge of −2 or −3, the vacancy may have a lower structure than this search found, in which an atom of another element has left its own site for the empty one. So the values that this is estimated to change most aren't given, and others may be off by some tenths of an eV. The other values and notes are for the structures that were found, which may persist behind a barrier that wasn't calculated."]}, "run_times": {"this_property": ["Our DFT code, r²SCAN single point, 2 runs (8 atoms): 8 s (75 k-points) and 13 s (200 k-points) on 4 vCPUs (AMD EPYC).", "Our DFT code, r²SCAN single point with band energies, 3 runs (8 atoms): from 8 s (75 k-points, bands at 3 k-points) to 15 s (75 k-points, bands at 49 k-points) on 4 vCPUs (AMD EPYC), summing to 34 s.", "Our DFT code, HSE06 single point (8 atoms, 75 k-points): 34 s on 16 vCPUs (AMD EPYC).", "Our DFT code, r²SCAN DFPT Γ-point phonons, permittivity and Born charges with their ground state (8 atoms, 75 k-points, further k-points of its own for the field's response): 42 s on 16 vCPUs (AMD EPYC).", "pydefect, finite-size charge corrections, 67 runs: 2 to 3 s each on 4 vCPUs, summing to 2.5 min.", "Its runs, timed or not, include those on the perfect crystal, and the semilocal search for the defect's structures."]}}